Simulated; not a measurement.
{"formula": "Zn2MnTa2O8", "space_group": "C2/c", "property": "band gap", "method": {"name": "HSE06, without phonons or spin–orbit coupling, but for the values that name the coupling", "program": "dft", "known_error": "In our tests on 44 magnetic insulators of 3d metals, HSE06 missed the measured gap, mostly an edge of absorption, by 0.7 eV on average, and was usually too wide."}, "notes": ["HSE06's band edges were sought on its k-mesh, at points where the ground state's bands lie at or near their edges, and where its own levels pointed to a narrower gap. So a place that symmetry doesn't fix is usually taken from those bands, and is only rough.", "Excitations within a partly filled d shell can absorb light far below this gap.", "That is with the moments along c, and is only an estimate, since a magnet's band edges may be other states in the two methods.", "Coordinates of k are in the reciprocal axes of the conventional cell.", "The remaining notes are on the crystal's structure and ground state.", "r²SCAN+U can choose the wrong magnetic order, or give one to a crystal that really has none."], "values": {"band_gap_eV": 4.21, "gap_type": "indirect, but nearly direct", "valence_top_at": "zone-boundary point k = (1, 0, −0.5)", "conduction_bottom_at": "near k = (0.02, 0.21, −0.49)", "least_direct_gap_eV": 4.23, "least_direct_gap_at": "near k = (0.02, 0.21, −0.49)", "band_gap_with_spin_orbit_eV": 4.18, "sizes_of_the_largest_moments_within_atomic_spheres_μB": {"Mn": 4.25}}, "structure": {"cell": {"a": 19.35, "b": 5.911, "c": 5.243, "beta": 90.22}, "sites": [["Zn", "8f", 0.22, 0.1522, 0.2341], ["Mn", "4e", 0, 0.156, 0.25], ["Ta", "8f", 0.1173, 0.3404, 0.7339], ["O", "8f", 0.0609, 0.1254, 0.5935], ["O", "8f", 0.0718, 0.3908, 0.0656], ["O", "8f", 0.1805, 0.396, 0.4354], ["O", "8f", 0.1941, 0.1466, 0.8649]], "relaxed_in": "r²SCAN+U (U = 1.7 eV on Mn)", "starting_structure": "a measured one from the Crystallography Open Database"}, "ground_state": {"method": "r²SCAN+U", "program": "dft", "energy_above_hull_meV_per_atom": 8, "band_gap_eV": 3.24, "band_gap_with_spin_orbit_eV": 3.21, "magnetic_order": "antiferromagnetic"}, "notes_on_the_results": {"notes": ["The gap with spin–orbit coupling is HSE06's, less the 0.03 eV that the coupling takes from the gap in r²SCAN+U on this structure."]}, "run_times": {"this_property": ["HSE06 single point with band energies (26 atoms, 25 k-points, bands at 3 k-points, spin-polarised): 2.0 min on 16 vCPUs (Intel Xeon 6975P-C)."]}}